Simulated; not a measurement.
{"formula": "BaFeSi3", "space_group": "I4mm", "property": "orbital make-up of the electronic states", "method": {"name": "r²SCAN, with Löwdin's projections of the states", "program": "our DFT code", "known_error": "In our tests on 61 crystals, our DFT code and VASP agreed within 0.05 eV on a centre and 1 point on a share nine times in ten, but another choice of orbitals often changes a share by 10 to 60% of itself, and typically moves a centre by 0.1 eV, or by 0.3 for an early metal's d and 0.7 for a metal's p."}, "notes": ["Our DFT code projects the states on free atoms' orbitals, made orthogonal by Löwdin's method, and our own script averages over energy, so counts and shares are approximate.", "A shell's centre is the mean energy of the middle 80% of its filled states, over all its element's atoms, and its marks are the means around their 10% and 90% points. Its count includes its share of the bonds, so a formally empty shell has one too.", "Energies are from the Fermi level, and states are counted down to −12 eV, or −17 for Ba 5p and Si 3p. A shell may have gaps between its marks, so its centre is a mean and needn't be a level. Weight in a distant band can pull a mark far out, and the centre too.", "Densities of states are of both spins, and are converged to about 5%, except beside narrow peaks and in dips. Those at the Fermi level are averaged over about 0.1 eV, so beside a steep edge they take in its tail.", "The rest of the states lies in shells that aren't named, such as most elements' outer s, or in no orbital, as between the atoms. Most metals' empty p shells aren't projected on, so their neighbours' counts and shares take in part of that weight.", "The empty d shell of Ba is projected on for the shares, and not for the counts.", "The d shell of Ba is wide enough to take in part of the neighbours' states, so its weight at the Fermi level can be too high.", "These states are calculated without spin–orbit coupling, which would split Ba 5p.", "The remaining notes are on the crystal's structure and ground state.", "r²SCAN puts the magnetic metals Cr, Fe and Co too low in energy beside many of their compounds, so one that has been made can seem unstable, most of all where that element is among its competing phases.", "r²SCAN can give a metal moments that are too large, or that the real one lacks, and can choose the wrong order."], "structure": {"cell": {"a": 4.335, "c": 10.21}, "sites": [["Ba", "2a", 0, 0, 0], ["Fe", "2a", 0, 0, 0.3525], ["Si", "2a", 0, 0, 0.6084], ["Si", "4b", 0, 0.5, 0.2492]], "relaxed_in": "r²SCAN", "starting_structure": "a guess, made by putting other elements into a known structure and scaling its cell"}, "values": {"filled_shells": {"Ba 5p": {"electrons_per_atom": 5.9, "centre_eV": -13.03, "lower_mark_eV": -13.4, "upper_mark_eV": -10.4}, "Fe 3d": {"electrons_per_atom": 6.9, "centre_eV": -2.08, "lower_mark_eV": -3.7, "upper_mark_eV": -0.4}, "Si 3p": {"electrons_per_atom": 3.0, "centre_eV": -3.25, "lower_mark_eV": -8.8, "upper_mark_eV": -0.7}}, "states_at_the_fermi_level_per_eV_per_atom": 0.53, "mean_states_per_eV_per_atom_in_ranges_from_the_fermi_level": {"−1.5 to 0 eV": 0.67, "−0.3 to 0 eV": 0.63, "0 to 0.3 eV": 0.46, "0 to 1.5 eV": 0.45}, "shares_at_the_fermi_level_percent": {"Fe 3d": 39, "Si 3p": 37, "Ba 5d": 11, "the rest": 14}, "states_at_the_fermi_level_per_eV_per_atom_of_its_element": {"Ba 5d": 0.28, "Fe 3d": 1.03, "Si 3p": 0.32}}, "ground_state": {"method": "r²SCAN", "program": "our DFT code", "energy_above_hull_meV_per_atom": 291, "magnetic_order": "ferromagnetic"}, "notes_on_the_results": {"notes": ["Within 1.5 eV of the Fermi level the density of states, per eV and atom and averaged over about 0.1 eV, is highest (1.23) at −0.55 eV. It stays above half of that from −0.78 to −0.33 eV. Within 1.5 eV of the Fermi level it is lowest (0.30) at +1.00 eV."]}, "run_times": {"this_property": ["Our DFT code, r²SCAN single point with density of states, 2 runs (5 atoms, 9×9×9 k-mesh, 17×17×17 k-mesh for the density of states, spin-polarised): 27 to 32 s each on 16 vCPUs (AMD EPYC).", "Of these, the runs added for the analysis of the shells (methods run: r²SCAN) used 7.2 vCPU-minutes.", "Of these, the runs added for the analysis of the Fermi level (methods run: r²SCAN) used 8.5 vCPU-minutes.", "A calculation may also rest on runs that weren't added for it."]}}